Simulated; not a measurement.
{"material": "amorphous Si₀.₉Ga₀.₁O₁.₄₂N₀.₃₅ on Ga₂AsSb", "family": "amorphous insulators on silicon, germanium and other cubic channels", "design": {"channel": "Ga2AsSb", "host": "Si", "guest": "Ga", "share": 0.1, "nitrogen": 0.2}, "what": "one periodic stack of amorphous Si₀.₉Ga₀.₁O₁.₄₂N₀.₃₅ and Ga₂AsSb(001), with two interfaces", "formula": "Ga54As20N24O93Sb20Si54", "method": "A stack is periodic, with two abrupt interfaces on Ga₂AsSb(001), and has no native oxide, interlayer, hydrogen or fixed charge. Both of the channel's faces end in Ga. The insulator has just enough extra anions to take the electrons of the faces' cut bonds. The channel is an unstrained, ordered cell of eight atoms, and not a random alloy. The insulator was melted and quenched between the faces by the learned potential PET-MAD, with every mass set to 25 u, under restraints that keep the channel whole, its back bonds free of anions, the anions apart and the film unpolarised. Then r²SCAN relaxed it for up to about eight steps at one k-point, with the channel's inner planes held, and lined up the two sides by the potentials at their atoms. The insulator's edges are medians over 5 cells of the glass alone, which PET-MAD quenched and r²SCAN relaxed. They are from PBE0 with 1/ε∞ of exact exchange, in one snapshot of PET-MAD's zero-point and 300 K vibrations. The channel's edges are HSE06's at r²SCAN's lattice, with the valence edge raised as spin–orbit coupling raises r²SCAN's. The code is our DFT code, but for the channel's lattice and spin–orbit shift and the glass's ε∞, which are VASP's.", "check_against_measurements": {"summary": "This method failed its check, against internal photoemission from one group on 12 channels and photoemission from seven groups on silicon. Between channels, a change in the insulator's conduction edge over the channel's valence edge was 0.68 eV off (root mean square), where 0.5 was allowed and predicting no change gives 0.70. A change of insulator was 0.69 eV off for electrons, against 0.64, and 0.87 for holes, against 0.92. Without silica, both were about twice as far off as predicting no change. Against internal photoemission, the conduction edges of insulators other than silica lay 0.5 eV too low on silicon, on average, and 0.5 eV too high on germanium. Barriers for holes were 0.7 eV too high on average, and Al₂O₃'s and HfO₂'s on silicon 0.9 to 2.3 eV too high. Nine of the alloy channels weren't compared, SiGe among them. The channel's gap, which the barrier for electrons subtracts, is unchecked, as are the density, the permittivity and the bonds.", "properties": {}}, "caveats": ["The potential feels no long-range field, and it sets where the ions near the interface end up, and so the interface's dipole. Melting eight pairs again in r²SCAN moved their mean barriers by up to 0.7 eV, and the standard errors leave that out.", "A stack has a gap if r²SCAN gives it over 0.3 eV at its one k-point. The others are averaged in, and the mean is unsound if they are the majority.", "By our own rule, a cell is partly crystallised if its cations' strongest Bragg peak is over half a perfect crystal's. Glassy ones have 0.15 to 0.4 of it, and some lie between.", "The hybrid's gaps of these glasses can miss those of real films by about 2 eV either way. Silica's is 9.9 eV against a measured 8.9 (Afanas'ev and Stesmans, 2000)."], "this_stack": {"electron_barrier_ev": null, "hole_barrier_ev": null, "r2scan_gap_at_one_k_point_ev": 0.025}, "mean_of_all_stacks": {"electron_barrier_ev": null, "hole_barrier_ev": null, "percent_with_a_gap": 40.0}, "partly_crystallised": false, "strongest_bragg_peak_of_the_cations": 0.183, "mean_atom_of_the_channel_faces": {"bonds_to_insulator_anions": 1.875, "bonds_to_insulator_cations": 0.125, "bonds_along_the_face": 0.0, "share_with_under_four_bonds": 0.25}, "largest_force_left_ev_angstrom": 0.058, "quench_ps": 13.8, "structure_from_learned_potential": {"lattice_angstrom": [[11.814, 0.0, 0.0], [0.0, 11.814, 0.0], [0.0, 0.0, 34.638]], "sites_fractional": [["Ga", 0.0313, 0.9886, 0.4323], ["Ga", 0.2662, 0.2932, 0.4165], ["Ga", 0.8988, 0.5452, 0.4491], ["Ga", 0.2819, 0.7866, 0.4318], ["Ga", 0.4927, 0.9693, 0.4228], ["Ga", 0.7318, 0.2376, 0.4188], ["Ga", 0.4587, 0.5312, 0.4365], ["Ga", 0.7101, 0.7667, 0.4142], ["As", 0.1084, 0.3884, 0.3843], ["Sb", 0.375, 0.1243, 0.3853], ["As", 0.1436, 0.8834, 0.385], ["Sb", 0.3555, 0.6284, 0.3808], ["As", 0.6125, 0.3824, 0.3873], ["Sb", 0.8834, 0.1091, 0.3854], ["As", 0.6088, 0.8863, 0.3711], ["Sb", 0.8609, 0.6338, 0.3831], ["Ga", 0.0116, 0.2477, 0.3429], ["Ga", 0.2444, 0.0068, 0.34], ["Ga", 0.0174, 0.7543, 0.3437], ["Ga", 0.2307, 0.492, 0.3399], ["Ga", 0.5111, 0.2517, 0.3427], ["Ga", 0.7441, 0.0057, 0.3386], ["Ga", 0.5011, 0.7411, 0.3387], ["Ga", 0.7339, 0.4935, 0.3422], ["As", 0.125, 0.125, 0.2984], ["Sb", 0.375, 0.375, 0.2984], ["As", 0.125, 0.625, 0.2984], ["Sb", 0.375, 0.875, 0.2984], ["As", 0.625, 0.125, 0.2984], ["Sb", 0.875, 0.375, 0.2984], ["As", 0.625, 0.625, 0.2984], ["Sb", 0.875, 0.875, 0.2984], ["Ga", 0.0087, 0.0, 0.2558], ["Ga", 0.2413, 0.25, 0.2558], ["Ga", 0.0087, 0.5, 0.2558], ["Ga", 0.2413, 0.75, 0.2558], ["Ga", 0.5087, 0.0, 0.2558], ["Ga", 0.7413, 0.25, 0.2558], ["Ga", 0.5087, 0.5, 0.2558], ["Ga", 0.7413, 0.75, 0.2558], ["As", 0.125, 0.375, 0.2132], ["Sb", 0.375, 0.125, 0.2132], ["As", 0.125, 0.875, 0.2132], ["Sb", 0.375, 0.625, 0.2132], ["As", 0.625, 0.375, 0.2132], ["Sb", 0.875, 0.125, 0.2132], ["As", 0.625, 0.875, 0.2132], ["Sb", 0.875, 0.625, 0.2132], ["Ga", 0.0087, 0.25, 0.1705], ["Ga", 0.2413, 0.0, 0.1705], ["Ga", 0.0087, 0.75, 0.1705], ["Ga", 0.2413, 0.5, 0.1705], ["Ga", 0.5087, 0.25, 0.1705], ["Ga", 0.7413, 0.0, 0.1705], ["Ga", 0.5087, 0.75, 0.1705], ["Ga", 0.7413, 0.5, 0.1705], ["As", 0.125, 0.125, 0.1279], ["Sb", 0.375, 0.375, 0.1279], ["As", 0.125, 0.625, 0.1279], ["Sb", 0.375, 0.875, 0.1279], ["As", 0.625, 0.125, 0.1279], ["Sb", 0.875, 0.375, 0.1279], ["As", 0.625, 0.625, 0.1279], ["Sb", 0.875, 0.875, 0.1279], ["Ga", 0.0015, 0.008, 0.0832], ["Ga", 0.2447, 0.2465, 0.0873], ["Ga", 0.0162, 0.4957, 0.0817], ["Ga", 0.2391, 0.745, 0.087], ["Ga", 0.5073, 0.0058, 0.0893], ["Ga", 0.7585, 0.2447, 0.0798], ["Ga", 0.5244, 0.4925, 0.0863], ["Ga", 0.7417, 0.7499, 0.0823], ["As", 0.1427, 0.3602, 0.041], ["Sb", 0.3808, 0.1256, 0.045], ["As", 0.1243, 0.8763, 0.0461], ["Sb", 0.3863, 0.624, 0.0507], ["As", 0.6567, 0.3913, 0.0398], ["Sb", 0.8886, 0.1216, 0.0275], ["As", 0.6169, 0.8897, 0.0472], ["Sb", 0.8883, 0.6321, 0.033], ["Ga", 0.0956, 0.2093, 0.9851], ["Ga", 0.2572, 0.9783, 0.0053], ["Ga", 0.989, 0.8085, 0.9971], ["Ga", 0.3032, 0.4633, 0.0083], ["Ga", 0.5332, 0.2534, 0.0115], ["Ga", 0.709, 0.0012, 0.995], ["Ga", 0.461, 0.7952, 0.0112], ["Ga", 0.7725, 0.5245, 0.9771], ["O", 0.4354, 0.1307, 0.8543], ["Si", 0.3666, 0.1859, 0.8185], ["Si", 0.0457, 0.2389, 0.7116], ["N", 0.7378, 0.2218, 0.4723], ["Si", 0.3406, 0.6938, 0.5978], ["O", 0.2785, 0.5744, 0.9727], ["O", 0.221, 0.1442, 0.892], ["Ga", 0.0013, 0.9896, 0.5082], ["Si", 0.7483, 0.1077, 0.6488], ["O", 0.4943, 0.4013, 0.7422], ["O", 0.365, 0.5616, 0.6116], ["Si", 0.8706, 0.0597, 0.7236], ["Si", 0.0607, 0.7437, 0.4875], ["Si", 0.51, 0.7421, 0.4684], ["O", 0.5952, 0.0754, 0.4422], ["N", 0.3046, 0.8279, 0.6986], ["O", 0.6978, 0.0066, 0.5063], ["N", 0.8394, 0.1169, 0.7686], ["O", 0.1139, 0.9213, 0.8902], ["Si", 0.6284, 0.4934, 0.8408], ["Si", 0.1929, 0.3941, 0.919], ["O", 0.0786, 0.1989, 0.834], ["O", 0.0816, 0.8491, 0.6724], ["O", 0.8467, 0.3232, 0.533], ["O", 0.1766, 0.523, 0.7422], ["O", 0.4269, 0.1837, 0.6317], ["Si", 0.3986, 0.2919, 0.7476], ["Si", 0.2536, 0.6193, 0.9306], ["Si", 0.7926, 0.8529, 0.6277], ["O", 0.6858, 0.7669, 0.621], ["Si", 0.7522, 0.582, 0.9054], ["O", 0.6331, 0.1505, 0.9754], ["O", 0.2372, 0.7646, 0.8547], ["O", 0.4313, 0.0234, 0.6841], ["O", 0.9682, 0.333, 0.5975], ["Si", 0.2752, 0.5665, 0.71], ["O", 0.7009, 0.3838, 0.8544], ["Si", 0.8183, 0.2603, 0.7681], ["O", 0.5953, 0.6801, 0.4363], ["Si", 0.902, 0.0516, 0.8078], ["O", 0.4812, 0.7096, 0.8418], ["O", 0.9106, 0.5276, 0.7097], ["O", 0.2942, 0.6943, 0.5547], ["Si", 0.9751, 0.3972, 0.8275], ["O", 0.3708, 0.186, 0.9477], ["O", 0.7635, 0.0872, 0.6949], ["Si", 0.5334, 0.2941, 0.5312], ["O", 0.1666, 0.5265, 0.9116], ["O", 0.5039, 0.9259, 0.8555], ["Si", 0.5354, 0.2666, 0.6225], ["Si", 0.0891, 0.2351, 0.4886], ["N", 0.3616, 0.248, 0.7039], ["O", 0.4251, 0.3661, 0.9848], ["N", 0.0232, 0.6007, 0.4761], ["N", 0.1769, 0.6393, 0.684], ["Si", 0.4033, 0.152, 0.6762], ["O", 0.2294, 0.2595, 0.4789], ["O", 0.0422, 0.259, 0.6632], ["O", 0.7044, 0.5963, 0.8627], ["Si", 0.9714, 0.3398, 0.5521], ["Si", 0.1993, 0.7738, 0.6691], ["O", 0.2018, 0.735, 0.4787], ["Si", 0.6381, 0.7673, 0.9468], ["O", 0.2762, 0.7826, 0.7819], ["Si", 0.8332, 0.8918, 0.9274], ["N", 0.599, 0.5083, 0.7929], ["O", 0.5489, 0.2967, 0.9262], ["O", 0.6867, 0.2973, 0.7714], ["O", 0.19, 0.7407, 0.9287], ["O", 0.8672, 0.1296, 0.8447], ["O", 0.7571, 0.8613, 0.4522], ["O", 0.4086, 0.3463, 0.5214], ["N", 0.797, 0.4591, 0.9226], ["O", 0.8835, 0.722, 0.8205], ["N", 0.7637, 0.2254, 0.9083], ["N", 0.7186, 0.8835, 0.9574], ["O", 0.5824, 0.0776, 0.906], ["Si", 0.7586, 0.3445, 0.4978], ["O", 0.2529, 0.7666, 0.625], ["Si", 0.3515, 0.7732, 0.743], ["Si", 0.4357, 0.8909, 0.6957], ["Si", 0.443, 0.5123, 0.6469], ["O", 0.5485, 0.2758, 0.5766], ["N", 0.3233, 0.5711, 0.8221], ["Si", 0.6441, 0.1155, 0.4839], ["Si", 0.1412, 0.7902, 0.8877], ["N", 0.4231, 0.8465, 0.4482], ["O", 0.8858, 0.8457, 0.5924], ["Si", 0.4727, 0.0318, 0.8822], ["O", 0.3707, 0.9969, 0.9121], ["Ga", 0.4475, 0.5476, 0.7761], ["O", 0.3598, 0.882, 0.987], ["Si", 0.9935, 0.6544, 0.8349], ["Si", 0.5653, 0.8064, 0.8586], ["O", 0.0187, 0.7555, 0.5337], ["N", 0.3796, 0.6327, 0.7376], ["O", 0.8428, 0.3783, 0.658], ["Si", 0.9293, 0.285, 0.6388], ["Si", 0.6346, 0.1855, 0.9283], ["O", 0.9045, 0.9284, 0.7244], ["Si", 0.8104, 0.8199, 0.8409], ["O", 0.8217, 0.0147, 0.908], ["Si", 0.1472, 0.3742, 0.7576], ["O", 0.7412, 0.9823, 0.629], ["O", 0.3262, 0.3045, 0.8388], ["O", 0.292, 0.3756, 0.7641], ["O", 0.1539, 0.3308, 0.9576], ["O", 0.5296, 0.8357, 0.6679], ["Si", 0.7947, 0.3539, 0.8884], ["O", 0.0439, 0.3631, 0.4734], ["O", 0.9856, 0.7301, 0.7272], ["O", 0.8013, 0.4429, 0.4685], ["Si", 0.0817, 0.4824, 0.498], ["Si", 0.4165, 0.6021, 0.861], ["O", 0.9843, 0.1161, 0.7076], ["Si", 0.2863, 0.0933, 0.9287], ["N", 0.4466, 0.2022, 0.7795], ["O", 0.7038, 0.4512, 0.7187], ["O", 0.8016, 0.8172, 0.5251], ["Ga", 0.3004, 0.6278, 0.5085], ["O", 0.0346, 0.7098, 0.8754], ["Si", 0.3092, 0.3739, 0.491], ["Si", 0.8321, 0.4224, 0.7026], ["Si", 0.9623, 0.8297, 0.6977], ["Si", 0.1032, 0.2028, 0.8794], ["Si", 0.2328, 0.6955, 0.8145], ["Ga", 0.0474, 0.5948, 0.714], ["O", 0.463, 0.8582, 0.7412], ["O", 0.5444, 0.1714, 0.5104], ["O", 0.5883, 0.7798, 0.9033], ["Si", 0.1279, 0.1358, 0.7948], ["Si", 0.8675, 0.1326, 0.8917], ["O", 0.3648, 0.6246, 0.9028], ["O", 0.8279, 0.811, 0.8883], ["O", 0.1027, 0.6599, 0.8061], ["O", 0.8572, 0.1702, 0.6304], ["Si", 0.4186, 0.3124, 0.941], ["N", 0.7308, 0.6549, 0.9445], ["O", 0.5079, 0.4997, 0.8639], ["N", 0.4352, 0.6238, 0.4807], ["O", 0.6336, 0.3775, 0.5157], ["N", 0.0512, 0.1046, 0.4725], ["O", 0.4665, 0.7533, 0.6009], ["O", 0.8645, 0.3013, 0.7252], ["O", 0.0711, 0.3764, 0.7176], ["O", 0.0582, 0.242, 0.5346], ["O", 0.5389, 0.6119, 0.6536], ["O", 0.0345, 0.0325, 0.7947], ["N", 0.015, 0.8699, 0.4689], ["Ga", 0.2489, 0.4228, 0.8226], ["O", 0.9464, 0.5276, 0.8397], ["O", 0.8897, 0.3414, 0.7962], ["O", 0.332, 0.3847, 0.9154], ["Si", 0.7108, 0.872, 0.4956], ["O", 0.3541, 0.4876, 0.6818], ["O", 0.6771, 0.8078, 0.8324], ["Si", 0.9189, 0.8437, 0.5477], ["N", 0.9572, 0.8902, 0.9535], ["O", 0.5406, 0.7248, 0.9742], ["O", 0.3685, 0.3894, 0.4473], ["N", 0.1817, 0.0634, 0.9637], ["Si", 0.5575, 0.7398, 0.6358], ["O", 0.8512, 0.9315, 0.8193], ["O", 0.021, 0.4626, 0.5397], ["N", 0.2255, 0.4848, 0.5018], ["O", 0.5116, 0.394, 0.638], ["O", 0.8627, 0.8136, 0.6649], ["Ga", 0.0572, 0.0005, 0.9314], ["O", 0.1288, 0.3385, 0.8832], ["N", 0.0031, 0.1435, 0.9092], ["O", 0.9181, 0.3398, 0.8678], ["O", 0.5906, 0.8059, 0.5002], ["N", 0.102, 0.4097, 0.8039], ["O", 0.6404, 0.1939, 0.641], ["Si", 0.628, 0.4126, 0.7561], ["O", 0.2562, 0.1039, 0.8069], ["N", 0.1218, 0.2212, 0.7548]]}, "structure_after_r2scan": {"lattice_angstrom": [[11.814, 0.0, 0.0], [0.0, 11.814, 0.0], [0.0, 0.0, 34.638]], "sites_fractional": [["Ga", 0.0224, 0.9908, 0.4339], ["Ga", 0.2595, 0.2946, 0.4179], ["Ga", 0.8864, 0.5475, 0.4518], ["Ga", 0.2738, 0.7896, 0.4338], ["Ga", 0.4864, 0.9699, 0.4236], ["Ga", 0.7268, 0.2391, 0.4203], ["Ga", 0.4525, 0.5298, 0.4385], ["Ga", 0.7044, 0.7672, 0.4153], ["As", 0.1058, 0.3891, 0.3843], ["Sb", 0.3693, 0.1262, 0.3866], ["As", 0.1389, 0.8841, 0.3857], ["Sb", 0.3528, 0.6303, 0.3816], ["As", 0.6088, 0.3827, 0.3877], ["Sb", 0.8793, 0.1118, 0.3863], ["As", 0.6045, 0.8869, 0.3715], ["Sb", 0.8572, 0.6339, 0.3847], ["Ga", 0.0101, 0.247, 0.3432], ["Ga", 0.243, 0.0058, 0.3405], ["Ga", 0.0148, 0.753, 0.3449], ["Ga", 0.2303, 0.4927, 0.3405], ["Ga", 0.5086, 0.2502, 0.3432], ["Ga", 0.743, 0.0049, 0.3395], ["Ga", 0.5, 0.7396, 0.3392], ["Ga", 0.7323, 0.494, 0.343], ["As", 0.125, 0.125, 0.2984], ["Sb", 0.375, 0.375, 0.2984], ["As", 0.125, 0.625, 0.2984], ["Sb", 0.375, 0.875, 0.2984], ["As", 0.625, 0.125, 0.2984], ["Sb", 0.875, 0.375, 0.2984], ["As", 0.625, 0.625, 0.2984], ["Sb", 0.875, 0.875, 0.2984], ["Ga", 0.0087, 0.0, 0.2558], ["Ga", 0.2413, 0.25, 0.2558], ["Ga", 0.0087, 0.5, 0.2558], ["Ga", 0.2413, 0.75, 0.2558], ["Ga", 0.5087, 0.0, 0.2558], ["Ga", 0.7413, 0.25, 0.2558], ["Ga", 0.5087, 0.5, 0.2558], ["Ga", 0.7413, 0.75, 0.2558], ["As", 0.125, 0.375, 0.2132], ["Sb", 0.375, 0.125, 0.2132], ["As", 0.125, 0.875, 0.2132], ["Sb", 0.375, 0.625, 0.2132], ["As", 0.625, 0.375, 0.2132], ["Sb", 0.875, 0.125, 0.2132], ["As", 0.625, 0.875, 0.2132], ["Sb", 0.875, 0.625, 0.2132], ["Ga", 0.0087, 0.25, 0.1705], ["Ga", 0.2413, 0.0, 0.1705], ["Ga", 0.0087, 0.75, 0.1705], ["Ga", 0.2413, 0.5, 0.1705], ["Ga", 0.5087, 0.25, 0.1705], ["Ga", 0.7413, 0.0, 0.1705], ["Ga", 0.5087, 0.75, 0.1705], ["Ga", 0.7413, 0.5, 0.1705], ["As", 0.125, 0.125, 0.1279], ["Sb", 0.375, 0.375, 0.1279], ["As", 0.125, 0.625, 0.1279], ["Sb", 0.375, 0.875, 0.1279], ["As", 0.625, 0.125, 0.1279], ["Sb", 0.875, 0.375, 0.1279], ["As", 0.625, 0.625, 0.1279], ["Sb", 0.875, 0.875, 0.1279], ["Ga", 0.9999, 0.0077, 0.0832], ["Ga", 0.2444, 0.2466, 0.0875], ["Ga", 0.0156, 0.4953, 0.0818], ["Ga", 0.2383, 0.7446, 0.0876], ["Ga", 0.506, 0.007, 0.0895], ["Ga", 0.7584, 0.2456, 0.0797], ["Ga", 0.5247, 0.4924, 0.0867], ["Ga", 0.7415, 0.7483, 0.0826], ["As", 0.1386, 0.3591, 0.0418], ["Sb", 0.3776, 0.1237, 0.0448], ["As", 0.1209, 0.8733, 0.0469], ["Sb", 0.3842, 0.6219, 0.052], ["As", 0.654, 0.3903, 0.039], ["Sb", 0.884, 0.1188, 0.0275], ["As", 0.6133, 0.8855, 0.0486], ["Sb", 0.8847, 0.6276, 0.033], ["Ga", 0.0859, 0.2045, 0.9869], ["Ga", 0.2518, 0.976, 0.0062], ["Ga", 0.9858, 0.8031, 0.9981], ["Ga", 0.2988, 0.4629, 0.01], ["Ga", 0.5295, 0.2509, 0.0117], ["Ga", 0.704, 0.9957, 0.9964], ["Ga", 0.4559, 0.7926, 0.0127], ["Ga", 0.7662, 0.5165, 0.9783], ["O", 0.4189, 0.1217, 0.856], ["Si", 0.3537, 0.1824, 0.8207], ["Si", 0.0197, 0.2438, 0.7128], ["N", 0.7279, 0.224, 0.4737], ["Si", 0.3313, 0.6859, 0.5995], ["O", 0.2683, 0.5744, 0.9752], ["O", 0.2098, 0.1429, 0.8938], ["Ga", 0.9918, 0.9914, 0.5099], ["Si", 0.7341, 0.0992, 0.6491], ["O", 0.4866, 0.3897, 0.7428], ["O", 0.3522, 0.5542, 0.6143], ["Si", 0.8646, 0.0532, 0.7236], ["Si", 0.0521, 0.7454, 0.4885], ["Si", 0.5028, 0.7427, 0.4691], ["O", 0.5906, 0.0748, 0.4425], ["N", 0.2947, 0.8205, 0.7], ["O", 0.6894, 0.0077, 0.5072], ["N", 0.8332, 0.1115, 0.7691], ["O", 0.1074, 0.9177, 0.8919], ["Si", 0.6165, 0.4845, 0.8426], ["Si", 0.1799, 0.3907, 0.9209], ["O", 0.0667, 0.1961, 0.8357], ["O", 0.072, 0.839, 0.6738], ["O", 0.8314, 0.3294, 0.5342], ["O", 0.1706, 0.52, 0.7454], ["O", 0.4087, 0.1798, 0.6329], ["Si", 0.3892, 0.2858, 0.7489], ["Si", 0.2431, 0.6156, 0.9326], ["Si", 0.7826, 0.8439, 0.629], ["O", 0.6775, 0.7556, 0.6227], ["Si", 0.7389, 0.5722, 0.9071], ["O", 0.6253, 0.1472, 0.9766], ["O", 0.2295, 0.7593, 0.8565], ["O", 0.423, 0.012, 0.6824], ["O", 0.9476, 0.3366, 0.5981], ["Si", 0.2675, 0.5598, 0.712], ["O", 0.6901, 0.376, 0.8557], ["Si", 0.813, 0.2545, 0.7691], ["O", 0.5881, 0.6814, 0.437], ["Si", 0.8919, 0.0438, 0.8084], ["O", 0.4738, 0.7013, 0.8448], ["O", 0.9027, 0.5199, 0.7064], ["O", 0.2858, 0.6881, 0.5564], ["Si", 0.9663, 0.3916, 0.8293], ["O", 0.3583, 0.1842, 0.9498], ["O", 0.7574, 0.0843, 0.6952], ["Si", 0.5201, 0.29, 0.532], ["O", 0.1533, 0.5235, 0.915], ["O", 0.4903, 0.9174, 0.8586], ["Si", 0.5211, 0.2576, 0.6231], ["Si", 0.0756, 0.2379, 0.4896], ["N", 0.3495, 0.2276, 0.7079], ["O", 0.4182, 0.3636, 0.9863], ["N", 0.0128, 0.6033, 0.4774], ["N", 0.1703, 0.6313, 0.6856], ["Si", 0.3927, 0.1406, 0.6768], ["O", 0.2165, 0.2612, 0.4801], ["O", 0.0108, 0.2632, 0.6647], ["O", 0.6915, 0.5882, 0.8646], ["Si", 0.9565, 0.344, 0.5527], ["Si", 0.1902, 0.7654, 0.6702], ["O", 0.194, 0.735, 0.48], ["Si", 0.6326, 0.7597, 0.9492], ["O", 0.2674, 0.7768, 0.7835], ["Si", 0.8263, 0.8866, 0.9295], ["N", 0.5868, 0.4979, 0.7947], ["O", 0.5379, 0.2917, 0.9276], ["O", 0.6804, 0.2887, 0.7712], ["O", 0.1819, 0.7381, 0.9306], ["O", 0.856, 0.1178, 0.8462], ["O", 0.7518, 0.8616, 0.4534], ["O", 0.3947, 0.3423, 0.5232], ["N", 0.7851, 0.4497, 0.9242], ["O", 0.8724, 0.7125, 0.8234], ["N", 0.7519, 0.2183, 0.9091], ["N", 0.7141, 0.8744, 0.9605], ["O", 0.5687, 0.072, 0.9078], ["Si", 0.7436, 0.3476, 0.4989], ["O", 0.2445, 0.7601, 0.6265], ["Si", 0.3416, 0.7678, 0.7443], ["Si", 0.4265, 0.8812, 0.6965], ["Si", 0.4322, 0.5031, 0.6487], ["O", 0.5355, 0.2671, 0.5773], ["N", 0.314, 0.5665, 0.8238], ["Si", 0.636, 0.1159, 0.4844], ["Si", 0.1337, 0.7864, 0.8893], ["N", 0.4158, 0.8476, 0.4493], ["O", 0.8763, 0.8403, 0.5939], ["Si", 0.459, 0.025, 0.8843], ["O", 0.3578, 0.9934, 0.9148], ["Ga", 0.4385, 0.5443, 0.778], ["O", 0.3558, 0.8802, 0.9886], ["Si", 0.9846, 0.6484, 0.8377], ["Si", 0.5556, 0.7998, 0.8616], ["O", 0.0109, 0.7568, 0.5348], ["N", 0.3725, 0.6275, 0.7391], ["O", 0.8114, 0.3678, 0.6585], ["Si", 0.9034, 0.2826, 0.6378], ["Si", 0.6236, 0.1801, 0.9292], ["O", 0.8979, 0.9218, 0.7252], ["Si", 0.8011, 0.8143, 0.8423], ["O", 0.8101, 0.0118, 0.9123], ["Si", 0.1365, 0.3716, 0.7585], ["O", 0.7283, 0.9722, 0.631], ["O", 0.3197, 0.3027, 0.8408], ["O", 0.2816, 0.3652, 0.7657], ["O", 0.1376, 0.3265, 0.9589], ["O", 0.522, 0.8222, 0.6704], ["Si", 0.7843, 0.3461, 0.8894], ["O", 0.0315, 0.3663, 0.4742], ["O", 0.975, 0.7195, 0.7282], ["O", 0.7843, 0.4474, 0.4698], ["Si", 0.0711, 0.4846, 0.499], ["Si", 0.4063, 0.5943, 0.8629], ["O", 0.9777, 0.1113, 0.7081], ["Si", 0.2744, 0.0918, 0.9304], ["N", 0.4397, 0.2002, 0.7827], ["O", 0.6964, 0.4463, 0.7214], ["O", 0.7925, 0.8183, 0.5265], ["Ga", 0.2916, 0.6272, 0.5094], ["O", 0.026, 0.7064, 0.8778], ["Si", 0.2974, 0.3735, 0.4923], ["Si", 0.8194, 0.418, 0.702], ["Si", 0.9526, 0.8202, 0.6988], ["Si", 0.091, 0.1999, 0.881], ["Si", 0.2233, 0.6904, 0.8162], ["Ga", 0.0399, 0.5853, 0.714], ["O", 0.452, 0.854, 0.7425], ["O", 0.5332, 0.1693, 0.5102], ["O", 0.5803, 0.7739, 0.9061], ["Si", 0.1122, 0.1358, 0.7954], ["Si", 0.8565, 0.1256, 0.8931], ["O", 0.3541, 0.6164, 0.9047], ["O", 0.821, 0.8101, 0.8896], ["O", 0.0928, 0.6553, 0.8088], ["O", 0.8365, 0.1657, 0.6279], ["Si", 0.408, 0.3096, 0.9426], ["N", 0.7243, 0.6471, 0.9463], ["O", 0.4966, 0.4909, 0.866], ["N", 0.4268, 0.6249, 0.4815], ["O", 0.618, 0.3765, 0.5171], ["N", 0.039, 0.1069, 0.4742], ["O", 0.4577, 0.7438, 0.6029], ["O", 0.8667, 0.2988, 0.7263], ["O", 0.0711, 0.3769, 0.7165], ["O", 0.0434, 0.2463, 0.5356], ["O", 0.53, 0.6008, 0.6552], ["O", 0.0256, 0.027, 0.797], ["N", 0.0104, 0.8727, 0.4702], ["Ga", 0.2386, 0.4184, 0.8236], ["O", 0.9398, 0.521, 0.8438], ["O", 0.878, 0.3386, 0.798], ["O", 0.319, 0.382, 0.9181], ["Si", 0.7034, 0.8733, 0.4965], ["O", 0.3465, 0.4779, 0.6847], ["O", 0.667, 0.8032, 0.8352], ["Si", 0.9101, 0.844, 0.549], ["N", 0.9506, 0.8872, 0.9555], ["O", 0.5374, 0.7167, 0.9775], ["O", 0.3594, 0.3898, 0.4491], ["N", 0.1714, 0.0614, 0.9656], ["Si", 0.5494, 0.7286, 0.6374], ["O", 0.8417, 0.9223, 0.8187], ["O", 0.0092, 0.4655, 0.5406], ["N", 0.2149, 0.4852, 0.5029], ["O", 0.4993, 0.3842, 0.6396], ["O", 0.8523, 0.8051, 0.6664], ["Ga", 0.0487, 0.9969, 0.9326], ["O", 0.1181, 0.3359, 0.8844], ["N", 0.9922, 0.1386, 0.9105], ["O", 0.9078, 0.3311, 0.8691], ["O", 0.5834, 0.8067, 0.5007], ["N", 0.0923, 0.4064, 0.8054], ["O", 0.6211, 0.1803, 0.6429], ["Si", 0.6187, 0.4041, 0.7575], ["O", 0.2433, 0.1076, 0.8062], ["N", 0.0966, 0.2234, 0.7569]]}, "definitions": "The barrier for holes is the channel's valence edge less the insulator's, and that for electrons is the insulator's conduction edge less the channel's. By our own rule, the glass's valence edge passes over one filled level for every 20 anions, which in oxides usually puts it 0.2 to 0.7 eV under the highest, and with nitrogen can put it further. Its conduction edge passes over up to as many empty levels that are spread over fewer than ten atoms.", "notes_on_the_results": {"why_null": "Most of this design's stacks have no gap, so charge can cross their interfaces and pin the line-up. The mean barriers are left null, as are those of each stack with no gap."}, "run_times": ["r²SCAN and HSE06 on the channel's crystal in our DFT code (8 atoms): 91 s on 16 vCPUs (AMD EPYC).", "melt, quench and vibrations of the glass with PET-MAD, 6 runs (119 atoms): 2,761 to 3,071 s each on 4 vCPUs (AMD EPYC).", "r²SCAN relaxation of the glass in our DFT code, 5 runs (119 atoms): 201 to 391 s each on 16 vCPUs (Intel Xeon).", "levels of the glass in our DFT code, once with HSE06 and twice with dielectric-dependent PBE0, 5 runs (119 atoms): 186 to 902 s each on 16 vCPUs (AMD EPYC, Intel Xeon).", "r²SCAN relaxation of the glass in our DFT code, with no result: 1,004 s on 16 vCPUs (Intel Xeon).", "melt and quench of the insulator on the channel with PET-MAD, 10 runs (265 atoms): 810 to 1,502 s each on 16 vCPUs (AMD EPYC, Intel Xeon).", "r²SCAN relaxation of the stack in our DFT code, 10 runs (265 atoms): 335 to 1,090 s each on 16 vCPUs (AMD EPYC, Intel Xeon)."]}